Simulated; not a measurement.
{"formula": "NaCeCu2Cl8", "space_group": "P-1", "property": "band gap", "method": {"name": "HSE06, without phonons or spin–orbit coupling", "program": "dft", "known_error": "In our tests on 44 magnetic insulators of 3d metals, HSE06 missed the measured gap, mostly an edge of absorption, by 0.7 eV on average, and was usually too wide."}, "notes": ["The least direct gap is taken within one spin.", "Coordinates of k are in the reciprocal axes of the conventional cell.", "The remaining notes are on the crystal's structure and ground state.", "r²SCAN binds monovalent Cu in halides too weakly against divalent Cu and the metal, by 0.3 to 0.5 eV for each Cu atom in our tests against measurement. So it makes the real CuCl, CuBr and CuI unstable, and halides with less Cu too stable.", "r²SCAN+U can choose the wrong magnetic order, or give one to a crystal that really has none."], "caution": "The crystal's structure or ground state is in some doubt; see the notes after the results.", "values": {"band_gap_eV": 0.81, "gap_type": "indirect", "valence_top_at": "zone-boundary point k = (0.5, −0.5, 0.5)", "conduction_bottom_at": "zone-boundary point k = (0, 0.5, −0.5)", "least_direct_gap_eV": 0.93, "least_direct_gap_at": "zone-boundary point k = (0.5, −0.5, 0)", "sizes_of_the_largest_moments_within_atomic_spheres_μB": {"Cu": 0.37}}, "structure": {"cell": {"a": 6.315, "b": 6.618, "c": 8.276, "alpha": 108.11, "beta": 89.71, "gamma": 103.4}, "sites": [["Na", "1a", 0, 0, 0], ["Ce", "1b", 0, 0, 0.5], ["Cu", "2i", 0.4513, 0.6406, 0.1681], ["Cl", "2i", 0.1035, 0.7759, 0.6802], ["Cl", "2i", 0.1187, 0.7523, 0.2027], ["Cl", "2i", 0.401, 0.2594, 0.5618], ["Cl", "2i", 0.4287, 0.275, 0.0634]], "relaxed_in": "r²SCAN+U (U = 1 eV on Ce)", "starting_structure": "a calculated one from the Alexandria database"}, "ground_state": {"method": "r²SCAN+U", "program": "dft", "energy_above_hull_meV_per_atom": 95, "band_gap_eV": 0.33, "magnetic_order": "ferromagnetic", "kind_of_order_is_decided_in_this_method": false}, "notes_on_the_results": {"notes": ["Both edges belong to the minority spin.", "The remaining notes are on the crystal's structure and ground state.", "The magnetic order is undecided, since the lowest states are too close to rank with confidence.", "The gap depends on the order: in r²SCAN+U and on the same k-points, another state, with opposed spins and no net moment, has a gap that is 0.05 eV wider."]}, "run_times": {"this_property": ["HSE06 single point with band energies, 2 runs (12 atoms, 24 k-points, bands at 4 k-points, spin-polarised): 3.2 to 7.4 min each on 16 vCPUs.", "PBEsol+U single point, 2 runs (12 atoms, 12 k-points, spin-polarised): 14 to 22 s each on 4 vCPUs (Intel Xeon).", "PBEsol+U search for the lowest filling of the orbitals (12 atoms, 12 k-points, spin-polarised, light settings): 13 s on 4 vCPUs (Intel Xeon).", "Together these used 2.9 vCPU-hours."]}}